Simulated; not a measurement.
{"formula": "KNaV4O9·2H2O", "space_group": "C2/c", "property": "magnetic ground state among collinear orders", "method": {"name": "r²SCAN+U (U = 1 eV on V)", "program": "dft", "known_error": "On oxides and halides with a U in our tests, it told rightly whether a magnet has a net moment or is an antiferromagnet in 158 of 184, missed measured ordered moments by 0.3 μB on average, and gave an order to 10 of 11 that really have none. Its competing phases and elements may have used one too. Put on one zero, their energies agreed within 0.13 meV per atom in nine of ten, but about one magnetic run in fifty ended in another state."}, "notes": ["The moments are spins alone, and a site's is that within a sphere whose radius is about 0.4 of its atom's shortest bond.", "A label such as V1 counts that element's sites, in the structure's order.", "A U can give moments to a compound with one d electron that really has none, as it does the metal SrVO₃, and VO₂, whose ions really pair."], "caution": "Some of these results are doubtful; see the notes after them.", "structure": {"cell": {"a": 8.266, "b": 15.51, "c": 8.346, "beta": 90.37}, "sites": [["K", "4e", 0, 0.0117, 0.25], ["Na", "4e", 0, 0.3475, 0.25], ["V", "8f", 0.0976, 0.7965, 0.0378], ["V", "8f", 0.2069, 0.2916, 0.844], ["O", "4e", 0, 0.7572, 0.25], ["O", "8f", 0.0966, 0.1, 0.5214], ["O", "8f", 0.1052, 0.2515, 0.039], ["O", "8f", 0.1724, 0.4523, 0.1522], ["O", "8f", 0.2075, 0.3962, 0.8345], ["O", "8f", 0.2095, 0.2541, 0.3549], ["H", "8f", 0.1638, 0.4886, 0.6895], ["H", "8f", 0.1856, 0.4536, 0.0367]], "relaxed_in": "r²SCAN+U (U = 1 eV on V)", "starting_structure": "a measured one from the Crystallography Open Database"}, "values": {"magnetic_order": "antiferromagnetic", "kind_of_order_is_decided_in_this_method": true, "net_moment_μB_per_formula_unit": 0.0, "site_moments_μB": {"V1": [0.7, -0.7], "V2": [0.7, -0.7], "O2": [0.09, -0.09], "O5": [0.09, -0.09]}, "list_of_orders": [{"order": "spins opposed in all of the V1–V1 pairs at 2.99 Å, none of the V2–V2 pairs at 3.00 Å, none of the V1–V2 pairs at 3.03 Å, all at 3.58 Å, none at 3.60 Å, none of the V2–V2 pairs at 3.74 Å and half of the V1–V1 pairs at 6.54 Å", "energy_meV_per_magnetic_atom": -1.1}, {"order": "spins opposed in none of the V1–V1 pairs at 2.99 Å, none of the V2–V2 pairs at 3.00 Å, half of the V1–V2 pairs at 3.03 Å, none at 3.58 Å, all at 3.60 Å, all of the V2–V2 pairs at 3.74 Å and none of the V1–V1 pairs at 6.54 Å", "energy_meV_per_magnetic_atom": -0.4}, {"order": "spins opposed in none of the V1–V1 pairs at 2.99 Å, none of the V2–V2 pairs at 3.00 Å, half of the V1–V2 pairs at 3.03 Å, none at 3.58 Å, all at 3.60 Å, all of the V2–V2 pairs at 3.74 Å and all of the V1–V1 pairs at 6.54 Å", "energy_meV_per_magnetic_atom": -0.4}, {"order": "the ground state's order (spins opposed in all of the V1–V1 pairs at 2.99 Å, all of the V2–V2 pairs at 3.00 Å, none of the V1–V2 pairs at 3.03 Å, all at 3.58 Å, all at 3.60 Å, none of the V2–V2 pairs at 3.74 Å and all of the V1–V1 pairs at 6.54 Å)", "energy_meV_per_magnetic_atom": -0.1}, {"order": "parallel spins", "energy_meV_per_magnetic_atom": 0}]}, "ground_state": {"method": "r²SCAN+U", "program": "dft", "energy_above_hull_meV_per_atom": 13}, "notes_on_the_results": {"notes": ["By their coarse meshes of k-points, the list's energies can be several meV off.", "Spins are opposed in all of the V1–V1 pairs at 2.98 Å and in all of the V2–V2 pairs at 2.99 Å. The pairs that O bridges at over 140° are V–O–V at 3.90 Å (145°), all parallel.", "No state is clearly lower than this one, of those found from 55 collinear starts. The list's distances and energies, per V, are from rougher runs with fewer k-points, on the structure relaxed from parallel spins. With the two compared states relaxed and with the full k-points, this state lies 1.2 meV per V below parallel spins. The list leaves out further states, from −0.1 up.", "The electrons with a U may settle in several states, and this is the lowest that a search found in this cell."]}}